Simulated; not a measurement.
{"formula": "Sr2ScGaSe5", "space_group": "Cmc2_1", "property": "relaxed structure and formation energy", "method": {"name": "r²SCAN+rVV10", "program": "dft"}, "notes": ["A learned potential took the relaxation's first steps, and DFT finished it. No distortion of lower symmetry was looked for, except any that an order of spins or orbitals brings, so the crystal may be unstable against one.", "The hull is built from a list of measured and predicted phases of these elements, in the same method. Most of those were relaxed by a learned potential and then loosely by DFT, which in a few left the potential's cell as it was.", "In our tests the cohesive energies of 22 transition metals missed by 0.4 eV per atom on average, and a compound carries its elements' errors in proportion.", "A label such as Sr1 counts that element's sites, in the structure's order.", "Our list of phases has no other structure of this formula, so none was compared.", "The gap in r²SCAN+rVV10 is typically 20 to 30% too narrow, by our tests."], "structure": {"cell": {"a": 4.007, "b": 18.112, "c": 12.685}, "sites": [["Sr", "4a", 0, 0.119, 0], ["Sr", "4a", 0, 0.1292, 0.3636], ["Sc", "4a", 0, 0.2091, 0.6585], ["Ga", "4a", 0, 0.4404, 0.2501], ["Se", "4a", 0, 0.0491, 0.6397], ["Se", "4a", 0, 0.2924, 0.0183], ["Se", "4a", 0, 0.3112, 0.3098], ["Se", "4a", 0, 0.3522, 0.679], ["Se", "4a", 0, 0.4982, 0.9126]], "relaxed_in": "r²SCAN+rVV10", "before_relaxation": {"source": "a calculated one from the Alexandria database", "space_group": "Cmc2_1", "cell": {"a": 4.048, "b": 18.426, "c": 12.797}, "sites": [["Sr", "4a", 0, 0.1202, 0], ["Sr", "4a", 0, 0.128, 0.3641], ["Sc", "4a", 0, 0.2098, 0.658], ["Ga", "4a", 0, 0.4387, 0.2484], ["Se", "4a", 0, 0.0515, 0.6369], ["Se", "4a", 0, 0.2921, 0.0179], ["Se", "4a", 0, 0.3104, 0.3089], ["Se", "4a", 0, 0.3515, 0.6791], ["Se", "4a", 0, 0.4996, 0.9114]]}}, "values": {"formation_energy_eV_per_atom": -1.828, "energy_above_hull_meV_per_atom": 8, "cohesive_energy_eV_per_atom": 4.57, "band_gap_eV": 1.72, "gap_is_direct": true, "least_direct_gap_eV": 1.72, "density_g_per_cm3": 4.94, "volume_Å3_per_atom": 25.57, "magnetic_order": "none", "dimensions_of_bonding": 3, "is_polar": true, "nearest_neighbours_Å": {"Ga–Se": 2.34, "Sc–Se": 2.6, "Sr–Se": 3.07}, "neighbours": {"Sr1": "8 Se at 3.07 to 3.52 Å", "Sr2": "8 Se (7 at 3.10 to 3.37 and 1 at 3.79 Å) [1 more Se at 4.30 Å]", "Sc": "6 Se at 2.60 to 2.91 Å [ScSe₆ octahedron, uneven bonds, angles 85 to 97°]", "Ga": "4 Se (1 at 2.34, 2 at 2.45 and 1 at 2.46 Å) [GaSe₄ tetrahedron, angles 100 to 118°]", "Se1": "2 Ga at 2.45 Å (110° apart), 1 Sc at 2.91 Å and 2 Sr at 3.52 and 3.79 Å", "Se2": "2 Sc at 2.68 Å (97° apart) and 3 Sr (2 at 3.14 and 1 at 3.15 Å)", "Se3": "1 Ga at 2.46 Å, 2 Sc at 2.80 Å and 3 Sr (1 at 3.37 and 2 at 3.38 Å)", "Se4": "1 Sc at 2.60 Å and 4 Sr (2 at 3.07 and 2 at 3.10 Å)", "Se5": "1 Ga at 2.34 Å and 4 Sr (2 at 3.12 and 2 at 3.17 Å)"}, "shortest_distances_of_other_pairs_Å": {"Sc–Ga": 3.56, "Sr–Ga": 3.9}, "lowest_mixture_of_other_formulas": [{"formula": "SrSc2Se4", "space_group": "Pnma", "share_of_atoms": 0.389, "formation_energy_eV_per_atom": -2.121, "structure_is_by_analogy": true}, {"formula": "SrGa2Se4", "space_group": "Fddd", "share_of_atoms": 0.389, "formation_energy_eV_per_atom": -1.235, "structure_is_from": "OQMD"}, {"formula": "SrSe", "space_group": "Fm-3m", "share_of_atoms": 0.222, "formation_energy_eV_per_atom": -2.388, "structure_is_from": "the Materials Project"}], "energy_above_that_mixture_meV_per_atom": 8}, "notes_on_the_results": {"notes": ["Through its 8 Se, Sr1 shares faces with 3 Sr, edges with 3 Sr, 3 Sc and 2 Ga, and corners with 4 Sr, 3 Sc and 2 Ga. Through its 8 Se, Sr2 shares faces with 3 Sr and 1 Sc, edges with 3 Sr and 2 Sc, and corners with 4 Sr, 2 Sc and 5 Ga. Through its 6 Se, Sc shares a face with 1 Sr, edges with 5 Sr, 2 Sc and 2 Ga, and corners with 5 Sr. Through its 4 Se, Ga shares edges with 2 Sr and 2 Sc, and corners with 7 Sr and 2 Ga (Ga–Se–Ga 110°).", "The formation energy is relative to fcc Sr (ferromagnetic in r²SCAN+rVV10, unlike the real metal; the moments lower that metal by about 8 meV per Sr atom), hcp Sc (ferromagnetic in r²SCAN+rVV10, unlike the real metal; the moments lower that metal by about 40 meV per Sc atom), α-Ga and trigonal Se.", "No moments survive from a start with parallel spins.", "The band gap is direct, at Γ."], "on_the_method": {"known_error": "On compounds with a large volume per atom in our tests, it missed measured formation enthalpies by 0.06 eV per atom and volumes by 1.7% on average. Its competing phases and elements may have used any of our builds. Put on one zero, their energies agreed within 0.13 meV per atom in nine of ten, but about one magnetic run in fifty ended in another state."}}, "run_times": {"relaxation_and_ground_state": ["The learned potential PET-MAD, first guess at the structure, which DFT may not use (18 atoms): 12 s on 4 vCPUs (AMD EPYC).", "r²SCAN+rVV10 single point (18 atoms, 20 k-points, spin-polarised): 32 s on 4 vCPUs (AMD EPYC).", "r²SCAN+rVV10 single point (18 atoms, 80 k-points): 16 s on 16 vCPUs (AMD EPYC).", "r²SCAN+rVV10 relaxation (18 atoms, 20 k-points, 6 steps): 13 s on 16 vCPUs (AMD EPYC).", "r²SCAN+rVV10 single point with band energies (18 atoms, 20 k-points, bands at 48 k-points): 20 s on 16 vCPUs (AMD EPYC).", "r²SCAN+rVV10 single point with band energies, 2 runs (18 atoms, 20 k-points): 25 s (bands at 4 k-points) and 27 s (bands at 8 k-points) on 4 vCPUs (AMD EPYC).", "Together these used 19 vCPU-minutes."]}}